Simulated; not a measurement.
{"material": "rutile TiO₂, as a (110) film strained 25% of the way to the lattice of RuO₂", "wanted": "its permittivity, soft modes and gap, as a capacitor's dielectric", "series": ["rutile TiO₂, as a (hkl) film strained 25% of the way to the lattice of RuO₂: the film's plane changes", "rutile TiO₂, as a (110) film strained 25% of the way to the lattice of an electrode: the electrode changes", "rutile TiO₂, as a (110) film strained towards the lattice of RuO₂: the share of the misfit changes"], "method": "Plane-wave PAW DFT in VASP 6.6.1 (a patched build, r10), at 0 K and without spin, in a neutral periodic cell, Ti₈O₁₆. It has a cutoff of 600 eV, mostly the GW potentials, a correction for Pulay stress, and 16 k-points, moved a quarter of a step off Γ. The learned potential PET-MAD searched for distortions from 33 shaken starts, and PBEsol relaxed its lowest minimum. As that was polar, PBEsol also relaxed three starts with rutile's vibration at (½, ½, ¼) in place of the polar shift, of which none ended clearly lower. Since a modulated form came close, r²SCAN+rVV10 and the LDA relaxed it too, and it ended no more than 0.2 meV per formula unit lower. Each functional relaxed the atoms and the lattice itself, and went on downhill wherever a vibration at Γ was unstable, alone or with a strain, whose stiffness was taken from the learned potential. So only distortions with this cell's period were tried. The film is a bulk cell with no surfaces, which can stretch and shear out of its plane. Its strain is counted from the stress-free cell's lattice in the same functional, made tetragonal at its own volume, and is positive in tension. The electrode gives only its lattice, which is relaxed in that functional without spin. The misfit is between the two crystals' lattices, each averaged to its ideal phase's symmetry. Force constants are by central differences: along all 69 directions in PBEsol, and along the soft and polar ones (14 in r²SCAN+rVV10 and 14 in the LDA) in the others, with PBEsol's between the rest. Optical permittivities and Born charges are by perturbation theory, which VASP doesn't have for meta-GGAs. So each permittivity that is labelled r²SCAN+rVV10 has that functional's structure and forces, but PBEsol's optical part and Born charges on that structure. For fields of 1 MV/cm, the atoms are relaxed at fixed strain under the field's forces on their zero-field Born charges, with the symmetry that the field leaves. Gaps are on a finer mesh through Γ. A hybrid's is for the r²SCAN+rVV10 structure, as PBEsol's gap there plus the hybrid's change from it on a coarse mesh. The dielectric-dependent hybrid is PBE0 with its share of exact exchange set to 1 over PBEsol's mean optical permittivity there.", "definitions": "Permittivities are relative and at fixed strain, for one domain with classical ions at 0 K, and have no part from moving walls, hopping defects or carriers. a, b and c are the conventional axes of the ideal rutile structure, as this cell deforms them. Where it shears them, values along a, b and c are along the three perpendicular directions that lie nearest to them. A mean is a third of the trace. A numerical range is for every force constant being 0.1 eV/Å² stiffer or softer, and a permittivity is given as over a value where a direction that carries a dipole is too flat to resolve. The permittivity between two fields is the change in electric displacement over the change in field, each applied to the relaxed cell. An axis's soft mode is the lowest transverse vibration that gives at least a tenth of the ions' permittivity along it, or else the one that gives most. Where several give about a tenth, a slight change in the forces can change which that is. Even with no strain, a film's plane can split equal vibrations, and so their share. A negative frequency is an imaginary one. A polar distortion is one that allows a polarisation which the ions on their ideal sites wouldn't, and may be only a dopant's off-centring. Shifts are from the nearest ideal sites, less the anions' mean shift. Their polarisation has no part from the electrons, and includes that of the atoms that move around a dopant or vacancy, which isn't ferroelectricity. Space groups hold within 0.012 Å, and coordinations are Hoppe's effective ones. A cell's framework is the bonds of the cations on Ti's sites, up to 1.3 times each one's mean length. The cell counts as its phase while it keeps most of the ideal framework's bonds, gains few others, and keeps roughly its shape, so it may be tilted, distorted, or rebuilt around a dopant.", "known_errors": ["Against measurements, where the first method is judged by marks that were set beforehand. In these checks alone, a cell with any polar distortion counts as having a 1/ε of 0, since none of the measured crystals is ferroelectric.", "1/ε of rutile, anatase, SnO₂ and GeO₂ at room temperature, in r²SCAN+rVV10, PBEsol and the LDA: 7 values are off by a mean 27%, 31% and 21%, or with signs −23%, −31% and −19% (mark 20%). That misses.", "1/ε of rutile, titanates and BaZrO₃ under 50 K, in r²SCAN+rVV10, PBEsol and the LDA: 6 values are off by a mean 32%, 49% and 31%, or with signs −27%, −49% and −2.7% (mark 20%). That misses.", "1/ε between undoped oxides or their axes, in r²SCAN+rVV10, PBEsol and the LDA: 20 changes are off by 23%, 24% and 26% of their mean size (mark 50%); the sign is right in 20, 20 and 20 of 20 (mark 80%). That passes. Scored again afterwards, with each polar cell's own permittivity: 20 changes are off by 24%, 26% and 26% of their mean size; the sign is right in 20, 19 and 20 of 20.", "Anatase's soft mode under strain, with no measurement on strained rutile, in r²SCAN+rVV10, PBEsol and the LDA: 3 changes are off by 113%, 121% and 62% of their mean size (mark 50%); the sign is right in 3, 3 and 3 of 3 (mark 100%). That misses.", "SrTiO₃'s permittivity between ±1 MV/cm at room temperature, from a fit that is probably extrapolated, and which of two directions in rutile a field lowers more, in r²SCAN+rVV10, PBEsol and the LDA: 1 value is off by 39%, 54% and 17%, or with signs 39%, 54% and 17% (mark 30%); the sign is right in 1, 1 and 1 of 1 (mark 100%). That misses.", "Undoped oxides' soft modes at room temperature, in r²SCAN+rVV10, PBEsol and the LDA: 11 values are off by a mean 17%, 27% and 15%, or with signs −14%, −27% and −9% (mark 15%). That misses.", "Lattice constants from rutile to RuO₂, IrO₂ and SnO₂, in r²SCAN+rVV10, PBEsol and the LDA: 6 changes are off by 10%, 17% and 16% of their mean size (mark 20%); the sign is right in 6, 6 and 6 of 6 (mark 100%). That passes.", "Undoped oxides' lattice constants at room temperature, in r²SCAN+rVV10, PBEsol and the LDA: 12 values are off by a mean 0.2%, 0.3% and 1.2%, or with signs −0.2%, −0.3% and −1.2% (mark 0.5%). That passes.", "Undoped oxides' optical permittivity, which for the first method is PBEsol's on its structure, in r²SCAN+rVV10, PBEsol and the LDA: 7 values are off by a mean 15%, 16% and 15%, or with signs 15%, 16% and 15% (mark 10%). That misses.", "Undoped oxides' gaps, mostly optical ones, in HSE06, the dielectric-dependent hybrid, r²SCAN+rVV10, PBEsol and the LDA: 18 values are off by a mean 8%, 6%, 29%, 42% and 40%, or with signs −2.6%, 3.0%, −29%, −42% and −40% (mark 10%); 11 changes are off by 38%, 20%, 38%, 48% and 43% of their mean size (mark 50%); the sign is right in 10, 11, 10, 9 and 10 of 11 (mark 80%). That passes.", "Undoped rutile TiO₂ is much too soft here. Its permittivity in r²SCAN+rVV10 is about 270 along a and 440 along c, against a measured 90 and 167 at room temperature, and 115 and 251 at 4 K (Samara and Peercy). So it probably turns polar too readily with strain or dopants. In PBEsol even the stress-free crystal distorts, by its vibration at (½, ½, ¼), which the real one doesn't.", "A ferroelectric cell's permittivity is that of one frozen domain. So a dopant or strain that makes it more polar can lower it here, and yet raise it at room temperature, by bringing the Curie point nearer. No such permittivity has a check against measurements.", "A finer k-mesh moved a soft mode's force constant by up to 0.1 eV/Å² in rutile, anatase and SrTiO₃, which is about 3% of a permittivity of 100, and 30% of one of 1,000. Equivalent axes can differ by as much. Four cases were repeated whole on finer meshes, which moved their gaps by under 1%.", "In the first 63 repeats in Quantum ESPRESSO, with other potentials, PBEsol's 1/ε differed by a median 3%. Soft crystals differed more: KTaO₃'s permittivity was about 330 here and 2,500 there, and BaO's 109 and 75.", "The learned potential slightly favours polar forms. Of the first 135 cells that were searched again from another seed, two ended lower, by 1 and 4 meV per formula unit. "], "doubts": ["Some of these results are doubtful; see the notes after them."], "optical_permittivity_along_a_b_c": {"PBEsol": [7.42, 7.42, 8.66], "LDA": [7.56, 7.56, 8.89]}, "its_share_of_the_ions'_permittivity": {"PBEsol": [0.61, 0.61, 0.53], "LDA": [0.56, 0.56, 0.27]}, "the_cell's_lowest_and_highest_optical_vibration_per_cm": {"PBEsol": [-8, 799]}, "gap_eV": {"PBEsol": 1.9, "LDA": 1.81, "HSE06": 3.39, "dielectric-dependent hybrid": 2.96}, "dielectric-dependent_hybrid's_share_of_exact_exchange": 0.125, "space_group": {"r²SCAN+rVV10": "Cmmm", "PBEsol": "Cmm2, with a polar distortion", "LDA": "Cmmm"}, "a_b_c_A": {"PBEsol": [4.569, 4.569, 2.978], "LDA": [4.526, 4.526, 2.959]}, "angles_deg": {"PBEsol": [90.0, 90.0, 89.8], "LDA": [90.0, 90.0, 89.9]}, "volume_per_formula_unit_A3": {"PBEsol": 31.08, "LDA": 30.3}, "polarisation_of_the_ions'_shifts_by_formal_charges_uC_per_cm2": {"PBEsol": 12.6, "LDA": 0.0}, "as_a_film": {"electrode's_a_c_A": {"PBEsol": [4.466, 3.094], "LDA": [4.43, 3.077]}, "strain_of_a_c_that_sets_the_plane_percent": {"PBEsol": [-0.69, 1.31], "LDA": [-0.67, 1.35]}, "energy_over_the_stress-free_cell_meV_per_formula_unit": {"PBEsol": 6.5, "LDA": 7.1}}, "notes_on_the_results": {"doubts": ["The cell has a polar distortion in PBEsol but not in r²SCAN+rVV10 and the LDA, so their static permittivities lie on opposite sides of a polar instability.", "In PBEsol the cell is polar, so its permittivity may be a frozen ferroelectric's, and far from that at room temperature.", "In r²SCAN+rVV10 and PBEsol a vibration is so flat that the space group, and the directions of any tilts or polarisation, aren't settled."]}, "run_times": ["a search with the learned potential PET-MAD, 3 runs (12 to 24 atoms): 31 to 85 s each on 16 vCPUs (AMD EPYC).", "PBEsol relaxation in VASP, 10 runs (12 to 24 atoms): 276 to 1,190 s each on 16 vCPUs (AMD EPYC, Intel Xeon).", "PBEsol forces on displaced atoms in VASP, 10 runs (24 atoms): 504 to 931 s each on 16 vCPUs (AMD EPYC, Intel Xeon).", "r²SCAN+rVV10 relaxation in VASP, 6 runs (12 to 24 atoms): 805 to 2,375 s each on 16 vCPUs (AMD EPYC, Intel Xeon).", "PBEsol permittivity and Born charges by perturbation theory in VASP, 3 runs (24 atoms): 921 to 1,226 s each on 16 vCPUs (AMD EPYC).", "r²SCAN+rVV10 forces on displaced atoms in VASP, 5 runs (24 atoms): 692 to 1,124 s each on 16 vCPUs (AMD EPYC, Intel Xeon).", "r²SCAN+rVV10 relaxation under constant forces in VASP, 2 runs (24 atoms): 1,279 to 1,352 s each on 16 vCPUs (AMD EPYC, Intel Xeon).", "r²SCAN+rVV10 levels on a fine mesh in VASP (24 atoms): 399 s on 16 vCPUs (AMD EPYC).", "PBEsol relaxation under constant forces in VASP (24 atoms): 594 s on 16 vCPUs (Intel Xeon).", "PBEsol levels on a fine mesh in VASP, 3 runs (24 atoms): 155 to 295 s each on 16 vCPUs (AMD EPYC).", "LDA relaxation in VASP, 4 runs (12 to 24 atoms): 421 to 877 s each on 16 vCPUs (AMD EPYC).", "LDA forces on displaced atoms in VASP, 2 runs (24 atoms): 286 to 647 s each on 16 vCPUs (AMD EPYC, Intel Xeon).", "LDA permittivity and Born charges by perturbation theory in VASP (24 atoms): 1,115 s on 16 vCPUs (Intel Xeon).", "LDA relaxation under constant forces in VASP (24 atoms): 409 s on 16 vCPUs (AMD EPYC).", "LDA levels on a fine mesh in VASP (24 atoms): 225 s on 16 vCPUs (Intel Xeon).", "HSE06 single point in VASP, 2 runs (24 atoms): 525 to 667 s each on 32 vCPUs (AMD EPYC).", "dielectric-dependent hybrid single point in VASP (24 atoms): 400 s on 32 vCPUs (AMD EPYC)."]}